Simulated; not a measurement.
{"formula": "Mg2CoBr6", "space_group": "P-31m", "property": "magnetic ordering temperature, exchange couplings and magnons", "method": {"name": "r²SCAN+U+rVV10 (U = 2.3 eV on Co) fit to collinear orders' energies, with a classical Monte Carlo", "program": "The DFT code and UppASD 6.0.2", "known_error": "On oxides and fluorides with a U it was mostly too low, and came within a quarter of the measured ordering temperature for 7 of 9 in our first test but only 1 of 11 in a second, where it gave 0.1 to 2 times the measured one, and it was far too high for a ferromagnetic iodide."}, "notes": ["The couplings are from the energies of collinear orders, with the relaxed crystal held. 14 runs were made, in cells of up to 36 atoms. The k-meshes have 12 to 32 points.", "The Curie–Weiss temperature is much rougher than an ordering temperature, and can have the wrong sign where couplings compete.", "A coupling's neighbours are the number of such pairs that an atom of its first site has, on average.", "With the same couplings, quantum spins S would have mean-field and Curie–Weiss temperatures (S + 1)/S times as large as these classical ones.", "With a U the couplings and magnons may still be too strong. Classical spins order too low, which can hide that in the temperature.", "The remaining notes are on the crystal's structure and ground state.", "In our tests on five chlorides and bromides, the gap in r²SCAN with a U was up to 1.5 eV too narrow.", "r²SCAN+U+rVV10 can choose the wrong magnetic order, or give one to a crystal that really has none."], "caution": "Some of these results are doubtful; see the notes after them.", "values": {"neel_temperature_K": 3.7, "mean_field_temperature_K": 5.1, "curie_weiss_temperature_K": -5.1, "model_keeps_the_order": true, "magnon_bandwidth_meV": 0.88, "mean_spins_with_what_they_induce_μB": {"Co": 3.0}, "chief_couplings": [{"pair": "Co–Co", "distance_Å": 9.05, "neighbours": 6, "spins": "opposed", "J_meV": -0.22}]}, "structure": {"cell": {"a": 6.58, "c": 6.22}, "sites": [["Mg", "2c", "1/3", "2/3", 0], ["Co", "1a", 0, 0, 0], ["Br", "6k", 0.3276, 0, 0.238]], "relaxed_in": "r²SCAN+U+rVV10 (U = 2.3 eV on Co)", "starting_structure": "a calculated one from the Alexandria database"}, "ground_state": {"method": "r²SCAN+U+rVV10", "program": "dft", "energy_above_hull_meV_per_atom": 3, "magnetic_order": "antiferromagnetic"}, "notes_on_the_results": {"notes": ["They are fitted to E = −Σ J e·e over pairs of unit vectors, so a positive J favours parallel spins. There are 4 couplings, out to 9.1 Å, which take in those of longer bonds. Of the couplings, 3 are too small to tell from none, and taken as none. The fit misses the energies by 0.03 meV per spin, where those energies span 1.4 meV per spin. So large a misfit could hide weak couplings that matter, so the results are rough.", "All of one atom's couplings add up to: Co +1.32 meV. In such a sum each counts as positive where it favours this order. In the model, parallel spins lie 1.3 meV per spin above this order, with the structure held.", "In the model this order is stable against every small turn, so no spiral, canting or other order lies lower.", "The order's stiffness depends on distant couplings, which stand in for all longer ones, so the Monte Carlo's figure is rough.", "The magnons are from linear spin-wave theory without anisotropy, and long waves travel at 0.83 km/s in the fastest direction and 0.62 in the slowest. But the long waves depend too much on distant couplings for that to be given as a value."]}, "run_times": {"this_property": ["r²SCAN+U+rVV10 single point, 2 runs (18 atoms, 32 k-points, spin-polarised): 28 to 34 s each on 4 vCPUs (Intel Xeon).", "r²SCAN+U+rVV10 single point, 12 runs (spin-polarised): from 6 s (18 atoms, 24 k-points) to 28 s (36 atoms, 12 k-points) on 16 vCPUs (Intel Xeon), summing to 3.3 min.", "UppASD, classical Heisenberg Monte Carlo temperature scan with the model's ground state and spin waves (2 spins and 6 couplings per cell, supercells of some thousands of spins): 14 s on 16 vCPUs (AMD EPYC).", "Together these used 60 vCPU-minutes."]}}